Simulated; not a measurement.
{"formula": "La2Ni4IrSn3", "space_group": "P-4m2", "property": "plasma frequency and Fermi velocity", "method": {"name": "r²SCAN", "program": "The DFT code and BoltzTraP2 26.3.1", "known_error": "In our tests on 28 metals, its plasma frequencies missed the measured ones by 13% in the median and were mostly too high, most of all in the magnets Fe and FeSn, at 1.7 and 2.6 times the measured."}, "notes": ["BoltzTraP2 interpolated the bands from 660 irreducible k-points. The sums over the Fermi surface are at 300 K, without spin–orbit coupling. The plasma frequency is Drude's, unscreened. All electrons are taken to have one mean free path λ, which isn't calculated. Correlations that make electrons heavier are left out.", "These are the figures of the magnetic order that is given, and can change much with that order.", "The remaining notes are on the crystal's structure and ground state.", "The magnetic orders were compared without spin–orbit coupling, which is strong on Ir, and can change which is lowest."], "caution": "The crystal's structure or ground state is in some doubt; see the notes after the results.", "values": {"plasma_frequency_eV": 3.57, "rms_fermi_velocity_1e5_m_per_s": 3.49, "resistivity_times_mean_free_path_1e-16_ohm_m2": 14.5, "lowest_plasma_frequency_eV": 2.0, "highest_plasma_frequency_eV": 4.14, "resistivity_times_mean_free_path_along_best_axis_1e-16_ohm_m2": 10.9, "resistivity_times_mean_free_path_along_worst_axis_1e-16_ohm_m2": 43.1, "spin_polarisation_of_current_percent": 29}, "structure": {"cell": {"a": 4.335, "c": 10.357}, "sites": [["La", "2g", 0, 0.5, 0.2555], ["Ni", "1a", 0, 0, 0], ["Ni", "1b", 0.5, 0.5, 0], ["Ni", "2g", 0, 0.5, 0.6264], ["Ir", "1c", 0.5, 0.5, 0.5], ["Sn", "1d", 0, 0, 0.5], ["Sn", "2g", 0, 0.5, 0.8747]], "relaxed_in": "r²SCAN", "starting_structure": "a calculated one from the Alexandria database"}, "ground_state": {"method": "r²SCAN", "program": "dft", "energy_above_hull_meV_per_atom": 102, "magnetic_order": "ferromagnetic", "kind_of_order_is_decided_in_this_method": false}, "notes_on_the_results": {"notes": ["The plasma frequency is 4.14 eV in the ab plane and 2.00 along c, with a root mean square of 3.57.", "The resistivity times λ is 10.9 × 10⁻¹⁶ Ω m² in the ab plane and 43.1 along c, with a harmonic mean of 14.5.", "The mean plasma frequency is 2.87 eV for the majority spin and 2.14 eV for the minority spin, which add in squares. In these sums the two spins have 0.34 and 0.44 states per eV and atom, with root-mean-square velocities of 4.23 and 2.78 × 10⁵ m/s. With one relaxation time, the current's spin polarisation is 29%, in favour of the majority spin.", "The remaining notes are on the crystal's structure and ground state.", "The magnetic order is undecided, since the lowest states are too close to rank with confidence. DFT often gives a metal weak moments that the real one lacks, so this one's may not be real."]}, "run_times": {"this_property": ["r²SCAN single point with band energies, 8 runs (10 atoms, 512 k-points, spin-polarised): from 20 s (bands at 50 k-points) to 2.5 min (bands at 330 k-points) on 16 vCPUs, summing to 15 min.", "BoltzTraP2, band interpolation and Boltzmann transport, 4 runs (10 atoms, 17 bands): from 6 s (50 irreducible k-points) to 9 s (660 irreducible k-points) on 4 vCPUs (AMD EPYC), summing to 29 s.", "Together these used 3.9 vCPU-hours."]}}